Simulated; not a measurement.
{"formula": "SrCuF4", "space_group": "I4/mcm", "property": "magnetic ground state among collinear orders", "method": {"name": "r²SCAN", "program": "dft", "known_error": "On insulators without a U in our tests, it told rightly whether a magnet has a net moment or is an antiferromagnet in 124 of 135, missed measured ordered moments by 0.4 μB on average, and gave an order to 9 of 22 that really have none."}, "notes": ["The moments are spins alone, and a site's is that within a sphere whose radius is about 0.4 of its atom's shortest bond."], "caution": "Some of these results are doubtful; see the notes after them.", "values": {"magnetic_order": "antiferromagnetic", "kind_of_order_is_decided_in_this_method": true, "net_moment_μB_per_formula_unit": 0.0, "site_moments_μB": {"Cu": [0.76, -0.76], "F": [0.06, -0.06]}, "list_of_orders": [{"order": "the ground state's order (spins opposed in none of the Cu–Cu pairs at 4.00 Å and all at 5.30 Å)", "energy_meV_per_magnetic_atom": -1.1}, {"order": "spins opposed in all of the Cu–Cu pairs at 4.00 Å and none at 5.30 Å", "energy_meV_per_magnetic_atom": -0.9}, {"order": "spins opposed in half of the Cu–Cu pairs at 4.00 Å and all at 5.30 Å", "energy_meV_per_magnetic_atom": -0.6}, {"order": "spins opposed in half of the Cu–Cu pairs at 4.00 Å and none at 5.30 Å", "energy_meV_per_magnetic_atom": -0.5}, {"order": "parallel spins", "energy_meV_per_magnetic_atom": 0}]}, "structure": {"cell": {"a": 5.66, "c": 10.592}, "sites": [["Sr", "4a", 0, 0, 0.25], ["Cu", "4d", 0, 0.5, 0], ["F", "16l", 0.1697, 0.6697, 0.124]], "relaxed_in": "r²SCAN", "starting_structure": "a measured one from the Crystallography Open Database"}, "ground_state": {"method": "r²SCAN", "program": "dft", "energy_above_hull_meV_per_atom": 0}, "notes_on_the_results": {"notes": ["By their coarse meshes of k-points, the list's energies can be several meV off.", "Learned potentials relaxed some other structures of this formula and put them higher, and DFT didn't calculate them, so one may still be lower.", "Spins are parallel out to 4.00 Å, and opposed in all of the Cu–Cu pairs at 5.30 Å and in none at 5.66 Å. The spins form alternating (001) layers, 5.3 Å apart.", "This is the lowest state found from eight collinear starts. The list's distances and energies, per Cu, are from rougher runs with fewer k-points, on the structure relaxed from parallel spins. With the full k-points, and relaxed only where that promised a gain, this state lies 1.1 meV per Cu below parallel spins. The list leaves out further states, from −0.5 up.", "Without a U, the gap in r²SCAN of a compound with moments on an open d shell can be several times too narrow."]}}